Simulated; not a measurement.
{"formula": "GeVTe3", "space_group": "R-3", "property": "magnetic moments under pressure", "method": {"name": "r²SCAN+rVV10, from cells of slightly less and more volume with the shape and atoms relaxed, at 0 K", "program": "dft", "known_error": "In our tests of r²SCAN on three strongly magnetic metals, the net moment's fall with pressure was within 12% of the measured one in two of them, but three times too small in YFe₂, and in 29 crystals whose d ln m/d ln V was 1 or more, another meta-GGA found no magnetic order in half, and typically differed by a factor of two in the rest."}, "notes": ["Its molecules, chains or layers are only weakly bound to one another, so the modulus, and any slope per GPa, is rough.", "The values leave out spin–orbit coupling.", "The remaining notes are on the crystal's structure and ground state.", "r²SCAN+rVV10 can give a metal moments that are too large, or that the real one lacks, and can choose the wrong order."], "caution": "Some of these results are doubtful; see the notes after them.", "values": {"log_moment_slope_with_log_volume": null, "hydrostatic_bulk_modulus_GPa": 20.9}, "structure": {"cell": {"a": 6.916, "c": 20.416}, "sites": [["Ge", "6c", 0, 0, 0.0585], ["V", "6c", 0, 0, 0.3344], ["Te", "18f", 0.0019, 0.3661, 0.915]], "relaxed_in": "r²SCAN+rVV10", "starting_structure": "a calculated one from the Open Quantum Materials Database"}, "ground_state": {"method": "r²SCAN+rVV10", "program": "dft", "energy_above_hull_meV_per_atom": 44, "magnetic_order": "antiferromagnetic", "kind_of_order_is_decided_in_this_method": false}, "notes_on_the_results": {"notes": ["With 2% less and more volume (steps of 0.02 in ln V), and the shape and atoms relaxed, in the same magnetic order, the pressure changes by +0.42 and −0.41 GPa, which is a bulk modulus of 20.9 GPa. Each 1% of volume changes a by 0.11% and c by 0.77%.", "The integral of the spin density's size, which is 0.53 μB per atom, changes by +2.35% when squeezed and by −1.36% when stretched. Those make no single slope, as where the spin state changes. The squeezed side alone gives a d ln m/d ln V of −1.17 and the stretched side −0.68, and neither counts as a result.", "Its elastic constants give a hydrostatic bulk modulus of 22.8 GPa instead, so the modulus and any slopes are rough.", "The remaining notes are on the crystal's structure and ground state.", "The magnetic order is undecided, since the lowest states are too close to rank with confidence.", "In its magnetic order, a distortion strains the crystal by up to 0.9% and shifts atoms by up to 0.09 Å, which is averaged out in the structure that is given.", "The ground state's bands, in r²SCAN+rVV10, touch or overlap only slightly, and that functional can close a real gap.", "Spin–orbit coupling takes the ground state's density of states at the Fermi level from 0.09 to 0.23 per eV per atom."]}, "run_times": {"this_property": ["r²SCAN+rVV10 relaxation in a fixed cell, 11 runs (20 atoms, 168 k-points, spin-polarised): from 2.7 min (3 steps) to 7.4 min (5 steps) on 16 vCPUs (Intel Xeon), summing to 52 min."]}}